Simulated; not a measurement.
{"formula": "IrPtZn4Si2", "space_group": "P-6m2", "property": "Mössbauer parameters", "of": {"nucleus": "193Ir"}, "method": {"name": "r²SCAN", "program": "dft", "known_error": "These runs use's own PAW data, which differ from the ground state's."}, "notes": ["Spin–orbit coupling is left out, which can move the gradients at and beside Ir and Pt. In our tests it moved some heavy elements' by next to nothing, and Bi's in Bi₂Se₃ by over half.", "The line was fitted to shifts from −2.26 to +0.26 mm/s, so one outside that range may be further off."], "values": {"sites": {"Ir": {"isomer_shift_mm_per_s": 0.36, "quadrupole_splitting_mm_per_s": 1.75, "Vzz_1e21_V_per_m2": 11.4, "asymmetry": 0, "Vzz_axis": "along c (towards a neighbouring Zn)"}}}, "structure": {"cell": {"a": 4.104, "c": 8.134}, "sites": [["Ir", "1a", 0, 0, 0], ["Pt", "1d", "1/3", "2/3", 0.5], ["Zn", "2g", 0, 0, 0.3226], ["Zn", "2h", "1/3", "2/3", 0.1689], ["Si", "1e", "2/3", "1/3", 0], ["Si", "1f", "2/3", "1/3", 0.5]], "relaxed_in": "r²SCAN", "starting_structure": "a calculated one from the Open Quantum Materials Database"}, "ground_state": {"method": "r²SCAN", "program": "dft", "energy_above_hull_meV_per_atom": 34, "magnetic_order": "none"}, "notes_on_the_results": {"notes": ["The parameters are for atoms at rest. Velocities are for the γ ray of 73 keV. The splitting has the sign of eQVzz, for the ground level's tabulated quadrupole moment Q of +751 mb (Stone, IAEA, INDC(NDS)-0833, 2021).", "By Löwdin's projections in the DFT code, Ir's d orbitals hold 8.39 electrons, and dxy + dx²−y² − (dxz + dyz)/2 − dz² is −0.01, with z along the axis of Vzz. These counts move charge from anions to cations, so they compare only between sites with like neighbours, and to about 0.03 electron. A positive imbalance makes Vzz more positive, but uneven p orbitals, which aren't counted, often outweigh it.", "The isomer shift is against Ir metal, from the density at the nucleus by a straight line that is fitted to the measured shifts of 7 sites. So few sites make the known error itself unsure, and five of them are complex ions, which we calculated in salts of our own choice."]}, "run_times": {"this_property": ["r²SCAN single point with electric field gradients (8 atoms, 4,000 k-points): 86 s on 4 vCPUs (Intel Xeon).", "r²SCAN single point with electric field gradients on a coarser k-mesh as a check (8 atoms, 2,048 k-points): 39 s on 4 vCPUs (Intel Xeon).", "r²SCAN single point (8 atoms, 864 k-points): 36 s on 4 vCPUs (AMD EPYC).", "Together these used 11 vCPU-minutes."]}}